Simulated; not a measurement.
{"material": "amorphous Ta₉₃Pb₇ oxide", "family": "optical oxide films and glasses", "design": {"base": "Ta", "second": "Pb", "second_percent": 7, "third": null, "third_percent": 0, "fourth": null, "fourth_percent": 0}, "nominal_atomic_percent": {"O": 70.54, "Pb": 2.06, "Ta": 27.39}, "method": "The learned potential PET-MAD-S 1.6 cooled 6 melts of about 102 atoms (starting temperature 4100 to 4500 K) at 90 to 99 K/ps, with its pressure corrected to DFT's, to 45% of their starting temperature, and then to 300 K in a few ps. r²SCAN+rVV10 then relaxed each glass's atoms and volume at 0 K. Springs kept the hot anions from pairing. So fast a quench leaves more disorder than a real glass has, and the composition may really crystallise or unmix. VASP then calculated the cells in r²SCAN+rVV10 at one k-point, without spin. A cell counts as relaxed if no force is over 0.15 eV/Å. A learned potential proposes how the ions follow a strain or a field, and directions in which it slides are pinned. That can leave one cell's modulus a fifth too high. The moduli are Voigt's averages, an upper bound. Neighbours are counted within 1.32 times the cation's usual distance to its three nearest anions, and their means are over the cations. The mean bond length averages each kind of bond's median. The formation energy is from the elements' crystals and molecules, whose runs had their own cutoff and k-meshes, with no correction. The electrons' responses are plain r²SCAN's. The spectrum is of independent electrons on a finer mesh, with the empty bands raised by HSE06's shift. Tauc's line is fitted where α is 30,000 to 200,000 per cm, and no gap is given where it ends well below the cells' lowest transitions. The index is at 633 nm, from ε∞ in a finite field, with that spectrum's dispersion.", "check_against_measurements": {"summary": "Against measurements on dense films and bulk glasses of oxides and oxynitrides, this method's mean error, and its root-mean-square error in a change, were: density 1% low and 5% (45 cases); Young's modulus 18% low and 21% (29 cases); index 1% high and 3% (34 cases); dielectric constant κ 3% low and 37% (76 cases); Tauc gap 13% low and 23% (31 cases, and 1 with no value). Over amorphous materials of all sorts, they were 1% high and 2% for 50 bond lengths, and 1% high and 13% for 53 coordination numbers. No formation energy or thermal conductivity was compared.", "properties": {"density": {"bar": "met", "least_change_taken_as_resolved": "12%"}, "Young's modulus": {"bar": "missed, with an error in a change of 21% (23% among films), against a bar of 11% and 64% for predicting no change", "least_change_taken_as_resolved": "26%"}, "refractive index": {"bar": "missed, with an error in a change of 4.1% among films, against a bar of 3.5% and 19% for predicting no change", "least_change_taken_as_resolved": "7%"}, "dielectric constant κ": {"bar": "missed, with an error in a change of 37% (45% among films), against a bar of 15% and 90% for predicting no change", "least_change_taken_as_resolved": "57%"}, "Tauc gap": {"bar": "missed, with an error in a change of 23%, against a bar of 9% and 39% for predicting no change", "least_change_taken_as_resolved": "26%"}, "mean bond length": {"bar": "missed, with an error in a change of 2.7% among films, against a bar of 2% and 22% for predicting no change", "least_change_taken_as_resolved": "4%"}, "mean coordination number": {"bar": "missed, with an error in a change of 13% (15% among films), against a bar of 10% and 69% for predicting no change", "least_change_taken_as_resolved": "17%"}}}, "density_g_per_cm3": {"mean": 7.397, "standard_error": 0.117, "cells": 6}, "youngs_modulus_gpa": {"mean": 84.66, "standard_error": 5.964, "cells": 6}, "refractive_index": {"mean": 2.105, "standard_error": 0.013, "cells": 4}, "static_dielectric_constant": {"mean": 19.245, "standard_error": 0.475, "cells": 4}, "tauc_gap_ev": {"mean": 4.616, "standard_error": 0.039, "cells": 4}, "mean_coordination": {"mean": 5.572, "standard_error": 0.081, "cells": 6}, "mean_bond_length_angstrom": {"mean": 1.998, "standard_error": 0.01, "cells": 6}, "formation_energy_ev_per_atom": {"mean": -2.96, "standard_error": 0.006, "cells": 6}, "reuss_lower_bound_on_youngs_modulus_gpa": 75.098, "neighbours": {"O": {"Pb": {"number": 0.16, "median_distance_angstrom": 2.537}, "Ta": {"number": 2.162, "median_distance_angstrom": 1.958}}, "Pb": {"O": {"number": 5.75, "median_distance_angstrom": 2.537}}, "Ta": {"O": {"number": 5.56, "median_distance_angstrom": 1.958}}}, "spectrum": {"note": "Near and below the gap it includes the defect states that so fast a quench leaves.", "photon_energy_ev": [3.6, 4.1, 4.6, 5.1, 5.6, 6.1, 6.6, 7.1, 7.6], "epsilon_2": [0.0, 0.0, 0.024, 0.744, 2.795, 4.887, 5.74, 5.712, 5.306]}, "notes_on_the_results": {"remarks": ["HSE06's highest filled and lowest empty levels at Γ, which may be a defect's, lie 4.75, 4.59, 4.66, 4.75 eV apart in the cells. It puts the six levels on each side of the gap 1.02 eV further apart, on average, than r²SCAN does.", "Tauc's line is fitted to the cells' mean r²SCAN spectrum of independent electrons, raised by that much, where α is 30,000 to 200,000 cm⁻¹. α first reaches 10,000 cm⁻¹ at 4.80 eV and 100,000 cm⁻¹ at 5.20 eV.", "The cells' own indices are 2.143, 2.091, 2.095, 2.089, and those cells' mean density is 7.510 g/cm³."]}, "run_times": ["melt and quench on the learned potential PET-MAD-S 1.6 (with VASP's single points, to correct its pressure), 6 runs (102 atoms): 3,598 to 12,941 s each on 4 vCPUs (AMD EPYC, Intel Xeon).", "r²SCAN+rVV10 relaxation in VASP, 6 runs (102 atoms): 1,258 to 2,185 s each on 16 vCPUs (AMD EPYC).", "r²SCAN response to a field in VASP, 4 runs (102 atoms): 3,271 to 7,019 s each on 16 vCPUs (AMD EPYC).", "r²SCAN+rVV10 force constants in VASP, 4 runs (102 atoms): 720 to 1,387 s each on 16 vCPUs (AMD EPYC, Intel Xeon).", "r²SCAN+rVV10 elastic constants in VASP, 6 runs (102 atoms): 1,042 to 2,281 s each on 16 vCPUs (AMD EPYC, Intel Xeon).", "HSE06 levels in VASP, 4 runs (102 atoms): 291 to 433 s each on 16 vCPUs (AMD EPYC, Intel Xeon).", "r²SCAN optical spectrum in VASP, 4 runs (102 atoms): 731 to 961 s each on 16 vCPUs (AMD EPYC, Intel Xeon)."]}